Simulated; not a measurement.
{"formula": "Au2SeBr3", "space_group": "P-1", "property": "Mössbauer parameters", "of": {"nucleus": "197Au"}, "method": {"name": "r²SCAN+rVV10", "program": "dft", "known_error": "Those of linear gold(I) were 11 to 38% too small, and those of square-planar gold(III) up to 1.9 mm/s off, most of all where the measured one is near zero."}, "notes": ["Spin–orbit coupling is left out, which can move the gradients at and beside Au. In our tests it moved some heavy elements' by next to nothing, and Bi's in Bi₂Se₃ by over half."], "caution": "The crystal's structure or ground state is in some doubt; see the notes after the results.", "structure": {"cell": {"a": 6.236, "b": 6.872, "c": 8.994, "alpha": 88.01, "beta": 96.29, "gamma": 117.65}, "sites": [["Au", "2i", 0.1013, 0.1598, 0.1252], ["Au", "2i", 0.1197, 0.4923, 0.6969], ["Se", "2i", 0.1483, 0.6639, 0.9425], ["Br", "2i", 0.1176, 0.3376, 0.4407], ["Br", "2i", 0.3685, 0.3272, 0.8074], ["Br", "2i", 0.3622, 0.0041, 0.2413]], "relaxed_in": "r²SCAN+rVV10", "starting_structure": "a calculated one from the Alexandria database"}, "values": {"sites": {"Au1": {"isomer_shift_mm_per_s": null, "quadrupole_splitting_mm_per_s": -3.64, "Vzz_1e21_V_per_m2": -34.1, "asymmetry": 0.18, "Vzz_axis": "along its bonds to Br and Se"}, "Au2": {"isomer_shift_mm_per_s": null, "quadrupole_splitting_mm_per_s": -0.86, "Vzz_1e21_V_per_m2": -8.02, "asymmetry": 0.27, "Vzz_axis": "towards a neighbouring Br"}}}, "ground_state": {"method": "r²SCAN+rVV10", "program": "dft", "energy_above_hull_meV_per_atom": 30, "magnetic_order": "none"}, "notes_on_the_results": {"notes": ["The parameters are for atoms at rest. Velocities are for the γ ray of 77.3 keV. The splitting has the sign of eQVzz, for the ground level's tabulated quadrupole moment Q of +547 mb (Stone, IAEA, INDC(NDS)-0833, 2021). A site's number counts its element's sites in the structure's order.", "At Au1 the isomer shift comes out as +0.76 mm/s.", "At Au2 the isomer shift comes out as +0.38 mm/s.", "By Löwdin's projections in the DFT code, Au1's d orbitals hold 9.67 electrons, and dxy + dx²−y² − (dxz + dyz)/2 − dz² is +0.22, with z along the axis of Vzz; Au2's d orbitals hold 9.45 electrons, and dxy + dx²−y² − (dxz + dyz)/2 − dz² is +0.22, with z along the axis of Vzz. These counts move charge from anions to cations, so they compare only between sites with like neighbours, and to about 0.03 electron. A positive imbalance makes Vzz more positive, but uneven p orbitals, which aren't counted, often outweigh it.", "The isomer shift is against a source in Pt, from the density at the nucleus by a straight line that is fitted to the measured shifts of 12 sites. It misses those by nearly a fifth of their range, so the shift isn't given as a value.", "The remaining notes are on the crystal's structure and ground state.", "In r²SCAN+rVV10, a gap as narrow as this crystal's is often half the real one, or less."]}, "run_times": {"this_property": ["r²SCAN+rVV10 single point with electric field gradients (12 atoms, 120 k-points): 44 s on 4 vCPUs (Intel Xeon).", "r²SCAN+rVV10 single point (12 atoms, 120 k-points): 18 s on 16 vCPUs (AMD EPYC).", "Together these used 7.7 vCPU-minutes."]}}